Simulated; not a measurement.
{"formula": "Zn2BeO3", "space_group": "Imm2", "property": "point defect", "of": {"defect": "interstitial O"}, "method": {"name": "r²SCAN supercell at one k-point, searched from several starting structures in PBEsol, corrected for its size, and set against HSE06's band edges", "program": "VASP 6.6.1, with our DFT code for the band edges and the permittivity, and pydefect 0.10.1 for the correction", "known_error": "This sort of defect wasn't checked systematically, but donors' levels deeper than 0.1 eV were 0.4 eV from measured ones on average, and anion vacancies' 0.6 eV; formation energies were 0.5 eV off for Schottky and Frenkel pairs, nearly all in halides, and a like calculation of neutral oxygen vacancies was 0.8 eV off."}, "notes": ["The remaining notes are on the crystal's structure and ground state.", "The gap of an oxide of Zn, Cd, In or tetravalent Sn in r²SCAN is often half the real one."], "caution": "Some of these results are doubtful; see the notes after them.", "structure": {"cell": {"a": 2.985, "b": 9.104, "c": 4.371}, "sites": [["Zn", "4d", 0, 0.3382, 0], ["Be", "2a", 0, 0, 0.0028], ["O", "2b", 0, 0.5, 0.298], ["O", "4d", 0, 0.1483, 0.2114]], "relaxed_in": "r²SCAN", "starting_structure": "a calculated one from the Alexandria database"}, "values": {"host_band_gap_eV": 3.57, "stable_charges": [1, 0, -1, -2], "transition_levels": [{"charges": "+1/0", "above_valence_band_eV": 0.69, "below_conduction_band_eV": 2.88}, {"charges": "0/-1", "above_valence_band_eV": 2.57, "below_conduction_band_eV": 1.0}, {"charges": "-1/-2", "above_valence_band_eV": 2.96, "below_conduction_band_eV": 0.61}], "formation_energy_with_fermi_level_at_valence_band_top_eV": {"+1": 1.84, "0": 2.53, "-1": 5.1, "-2": 8.06}, "formation_energy_with_fermi_level_in_mid_gap_eV": 2.53, "growth_for_these_energies": {"favours_the_defect": "most", "chemical_potentials_from_elements_at_0_K_eV": {"O": -1.1}, "in_equilibrium_with": ["the phases into which the crystal would decompose, in its place", "O₂ gas at 1000 K and 1 bar"]}, "opposite_growth": {"chemical_potentials_from_elements_at_0_K_eV": {"O": -3.27}, "in_equilibrium_with": ["the phases into which the crystal would decompose, in its place", "elemental Zn", "solid ZnO from the Materials Project"], "adds_to_formation_energy_eV": 2.17}, "unpaired_electrons": {"+1": 1, "0": 0, "-1": 1, "-2": 0}, "capture_of_a_carrier": {"charge_before": -1, "captures": "hole", "zero_phonon_line_eV": 2.57, "relaxation_energy_eV": null, "mean_phonon_energy_meV": null, "huang_rhys_factor": null, "classical_barrier_to_nonradiative_capture_eV": null, "emission_peak_if_radiative_eV": null, "emission_width_at_300_K_eV": null}}, "ground_state": {"method": "r²SCAN", "program": "our DFT code", "energy_above_hull_meV_per_atom": 64, "magnetic_order": "none"}, "notes_on_the_results": {"notes": ["Charges from +2 to −2 were calculated, in a supercell of 96 atoms whose images lie 10.6 Å apart. There, at one mean-value k-point, away from Γ, VASP relaxed a range of defect structures with PBEsol, and then, with r²SCAN, the best at each charge that the defect held. A relaxation stops, often at its first step in the second functional, once it is predicted to gain under 4 meV more in the first or 8 meV in the second, and that gain is counted. One that runs out of steps may have up to 50 meV left. The size correction (after Kumagai and Oba) uses a static permittivity of 8.0 to 10.5 by axis.", "Aligned by the mean electrostatic potential, HSE06's valence-band top lies 0.93 eV below r²SCAN's, and its conduction-band bottom 0.32 eV above r²SCAN's, whose gap is 2.33 eV with the supercell's settings. Unless it is said below, a deep level stays put while those edges move, so its depth changes by that edge's shift.", "At a charge of −2, it has 1 Be at 1.54 Å and 2 Zn at 2.00 Å, and one O atom has moved 1.3 Å away from it. At a charge of −1, with one unpaired electron and 83% of the atoms' spin on two O, it has 1 Be at 1.55 Å and 2 Zn at 2.03 Å, and one O atom has moved 1.1 Å away from it. At a charge of 0, it has 1 O at 1.51 Å and 1 Be at 1.61 Å, and one O atom has moved 0.8 Å away from it. At a charge of +1, with one unpaired electron and 54% of the atoms' spin on two O, it has 1 O at 1.39 Å.", "These energies put the crystal 64 meV per atom above its competing phases of other formulas, so it is taken as level with them, which narrows the chemical potentials' range or fixes them. From its element at 0 K, whatever else that would form, it costs 1.10 eV less.", "At a charge of −1 the defect can capture a hole from the valence-band top, which frees 2.57 eV. The energy that the atoms then give to phonons is uncertain, since before they move the captured carrier may lie partly in a band, so it isn't given, and nor is what follows from it. Any error in HSE06's gap passes into these energies.", "Its structures include those of a second search, for the crystal's doping limits, which chooses its own starting structures and charges. The best structure at a charge of −2 came from the search for a trapped hole, one of whose distortions stays when the hole is taken out. That search was then made again. Each of those new best structures, as PBEsol had it, was also relaxed at the charges beside its own, which gave no clearly lower state in which the defect holds its charge. Such a structure was kept in place of the first search's only if r²SCAN put it over 0.05 eV lower, both with and without the size correction and the band edges' moves. As a check, the structure that traps the hole was relaxed in r²SCAN without it, at a charge of −2. It ended level with the state that is counted, or 0.01 eV above it with the size correction. As a check on the capture, its final charge was relaxed in r²SCAN from the initial charge's structure. It ended level with the state that is counted.", "With the Fermi level at the valence-band top, the formation energy is 3.58 eV at a charge of +2. By these runs that charge is never stable, and in a larger cell the defect may not keep it.", "O₂ is taken as no richer than at 1000 K and 1 bar, and all else is at 0 K. No growth is in equilibrium with so unstable a crystal. Its own atoms' chemical potentials are on average 0.06 eV higher than those that are used, and one element's may be many times that, which would shift the formation energies, but not the levels.", "The level (+1/0) lies inside r²SCAN's own valence band, and would leave the gap if it moved with that edge to HSE06's. Each charge's spin was chosen at a k-point that splits degenerate levels, and in PBEsol unless another came close there, so a higher one may be the true one. Only its likeliest places were calculated, so a lower one may have been missed. Only the nearest neighbours are listed, so longer bonds may be left out. HSE06 often makes so wide a gap too narrow, by a few tenths of an eV or, in the widest, by over 2 eV, so levels may lie further from one edge or both than is given, and one just inside the true gap may be missed. The edges' error also passes into the formation energies of charged states, and of those with a shallow or localised carrier."]}, "run_times": {"this_property": ["Our DFT code, r²SCAN single point (6 atoms, 144 k-points): 5 s on 4 vCPUs (Intel Xeon 6975P-C).", "Our DFT code, HSE06 single point (6 atoms, 144 k-points): 10 s on 16 vCPUs (AMD EPYC).", "Our DFT code, r²SCAN single point with band energies (6 atoms, 384 k-points, bands at 4 k-points): 4 s on 4 vCPUs (AMD EPYC).", "Our DFT code, r²SCAN DFPT Γ-point phonons, permittivity and Born charges with their ground state (6 atoms, 243 k-points, further k-points of its own for the field's response): 36 s on 4 vCPUs (Intel Xeon 6975P-C).", "pydefect, finite-size charge corrections, 33 runs: 2 to 5 s each on 4 vCPUs, summing to 1.7 min.", "Its runs, timed or not, include those on the perfect crystal, and any on an element, but not those behind its hull of competing phases."]}}